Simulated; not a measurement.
{"formula": "PdCu", "space_group": "R-3m", "property": "relaxed structure and formation energy", "method": {"name": "r²SCAN", "program": "dft", "known_error": "On alloys and other crystals with few anions or none in our tests, it missed measured formation enthalpies by 0.05 eV per atom and volumes by 1.5% on average. Its competing phases and elements may have used any of our builds. Put on one zero, their energies agreed within 0.13 meV per atom in nine of ten, but about one magnetic run in fifty ended in another state."}, "notes": ["A learned potential took the relaxation's first steps, and DFT finished it. No distortion of lower symmetry was looked for, except any that an order of spins or orbitals brings, so the crystal may be unstable against one.", "The hull is built from a list of measured and predicted phases of these elements, in the same method. Most of those were relaxed by a learned potential and then loosely by DFT, which in a few left the potential's cell as it was.", "In our tests the cohesive energies of 22 transition metals missed by 0.4 eV per atom on average, and a compound carries its elements' errors in proportion.", "The states at the Fermi level are averaged over about 0.1 eV.", "The formation energy is relative to fcc Pd (ferromagnetic in r²SCAN, unlike the real metal; the moments lower that metal by about 10 meV per Pd atom) and fcc Cu.", "The relaxed crystal is itself among the listed phases, one from the Materials Project."], "structure": {"cell": {"a": 2.706, "c": 12.644}, "sites": [["Pd", "3a", 0, 0, 0], ["Cu", "3b", 0, 0, 0.5]], "relaxed_in": "r²SCAN", "before_relaxation": {"source": "a calculated one from the Alexandria database", "space_group": "R-3m", "cell": {"a": 2.738, "c": 12.842}, "sites": [["Pd", "3a", 0, 0, 0], ["Cu", "3b", 0, 0, 0.5]]}}, "values": {"formation_energy_eV_per_atom": -0.086, "energy_above_hull_meV_per_atom": 38, "cohesive_energy_eV_per_atom": 4.08, "band_gap_eV": 0.0, "states_at_fermi_level_per_eV_per_atom": 0.45, "unenhanced_sommerfeld_coefficient_mJ_per_K2_per_mol_of_atoms": 1.06, "density_g_per_cm3": 10.56, "volume_Å3_per_atom": 13.37, "magnetic_order": "none", "dimensions_of_bonding": 3, "is_polar": false, "nearest_neighbours_Å": {"Pd–Cu": 2.62}, "neighbours": {"Pd": "6 Cu at 2.62 Å and 6 Pd at 2.71 Å [cuboctahedron]", "Cu": "6 Pd at 2.62 Å and 6 Cu at 2.71 Å [cuboctahedron]"}, "lowest_mixture_of_other_formulas": [{"formula": "Pd3Cu4", "space_group": "R-3", "share_of_atoms": 0.7, "formation_energy_eV_per_atom": -0.121, "structure_is_from": "Alexandria"}, {"formula": "Pd2Cu", "space_group": "I4/mmm", "share_of_atoms": 0.3, "formation_energy_eV_per_atom": -0.081, "structure_is_from": "Alexandria"}], "energy_above_that_mixture_meV_per_atom": 23}, "measured": ["Measured on CuPd (Pm-3m): band gap 0 eV (metallic, no gap).", "Measured on CuPd (Pm-3m): formation enthalpy -25.3 kJ/mol, or -0.131 eV/atom.", "Measured on CuPd (Pm-3m): formation enthalpy -25.3 kJ/mol.", "Measured on CuPd (Pm-3m): volume 13.34 Å³/atom (diffraction)."], "notes_on_the_results": {"notes": ["The crystal lies 38 meV per atom above another structure of this formula, a measured one (COD 9008813) in space group Pm-3m. That structure has a formation energy of −0.124 eV per atom and 13.2 Å³ per atom, and is listed with 2 atoms in its primitive cell. On its own mesh of k-points, that structure's gap is zero in r²SCAN.", "No lower state came from starting with parallel spins."]}, "run_times": {"relaxation_and_ground_state": ["The learned potential PET-MAD, first guess at the structure, which DFT may not use (2 atoms): 9 s on 4 vCPUs (Intel Xeon).", "r²SCAN single point, 4 runs (2 atoms): from 10 s (2,048 k-points, spin-polarised, light settings) to 14 s (2,048 k-points, light settings) on 4 vCPUs (Intel Xeon), summing to 48 s.", "r²SCAN relaxation (2 atoms, 4,000 k-points, 4 steps): 19 s on 4 vCPUs (Intel Xeon).", "r²SCAN relaxation (2 atoms, 8,788 k-points, 7 steps): 17 s on 16 vCPUs (Intel Xeon).", "r²SCAN single point with band energies (2 atoms, 2,048 k-points, bands at 836 k-points): 23 s on 4 vCPUs (Intel Xeon).", "Together these used 11 vCPU-minutes."]}}